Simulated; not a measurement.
{"formula": "K3Y2NpS6", "space_group": "C2/m", "property": "magnetic ordering temperature, exchange couplings and magnons", "method": {"name": "r²SCAN+rVV10 fit to collinear orders' energies, with a classical Monte Carlo", "program": "The DFT code and UppASD 6.0.2", "known_error": "Our tests had too few crystals with such spins to give its error."}, "notes": ["These values belong to the calculated collinear order, which may well not be the real one, and another order would have others.", "The couplings are from the energies of collinear orders, with the relaxed crystal held. 10 runs were made, in cells of up to 24 atoms. The k-meshes have 16 to 20 points.", "The Curie–Weiss temperature is much rougher than an ordering temperature, and can have the wrong sign where couplings compete.", "With the same couplings, quantum spins S would have mean-field and Curie–Weiss temperatures (S + 1)/S times as large as these classical ones.", "The remaining notes are on the crystal's structure and ground state.", "A partly filled 5f shell has several states in r²SCAN, and a calculation can end in one that is up to 0.1 eV per atom above the lowest, with another gap and another ranking of the magnetic orders.", "The ground state's moments on neptunium are the spins alone, without the orbital moments that spin–orbit coupling brings. The real moments on neptunium, and their order, may be quite different, or they may vanish.", "r²SCAN puts the filled 5f levels of neptunium too high and the empty ones too low, so the real gap may be much wider than r²SCAN's.", "r²SCAN+rVV10 can choose the wrong magnetic order, or give one to a crystal that really has none."], "caution": "Some of these results are doubtful; see the notes after them.", "structure": {"cell": {"a": 7.049, "b": 12.194, "c": 7.639, "beta": 107.84}, "sites": [["K", "2a", 0, 0, 0], ["K", "4g", 0, 0.3338, 0], ["Y", "4h", 0, 0.1662, 0.5], ["Np", "2d", 0, 0.5, 0.5], ["S", "4i", 0.2289, 0, 0.7059], ["S", "8j", 0.2389, 0.3304, 0.7058]], "relaxed_in": "r²SCAN+rVV10", "starting_structure": "a calculated one from the Alexandria database"}, "values": {"neel_temperature_K": null}, "ground_state": {"method": "r²SCAN+rVV10", "program": "dft", "energy_above_hull_meV_per_atom": 2, "magnetic_order": "antiferromagnetic"}, "notes_on_the_results": {"notes": ["Because of the f moments of Np, none of the figures below is given as a value.", "They are fitted to E = −Σ J e·e over pairs of unit vectors, so a positive J favours parallel spins. There are 4 couplings, out to 8.7 Å, which take in those of longer bonds. Of the couplings, 2 are too small to tell from none, and taken as none. The fit misses the energies by 0.19 meV per spin, where those energies span 3.2 meV per spin. So large a misfit could hide weak couplings that matter, so the results are rough. The spins are Np 4.0 μB, by the orders' net moments. Spin–orbit coupling is left out, and the functional describes the f moments of Np badly, so what follows may be far from the truth.", "The chief couplings in meV, each with the first atom's number of such neighbours and how their spins lie: Np–Np −1.43 (2 at 7.04 Å, opposed), −0.10 (4 at 7.04 Å, half opposed).", "All of one atom's couplings add up to: Np +2.85 meV. In such a sum each counts as positive where it favours this order. In the model, parallel spins lie 3.0 meV per spin above this order, with the structure held.", "Cooled in UppASD, the model ends in a spiral or canted state, under 0.01 meV per spin below this order. That gain is 0.2% of the cooled state's energy. In that state the Np–Np pairs at 7.04 Å that are opposed in this order have a mean cosine of −0.53, and the Np–Np pairs at 7.04 Å that are parallel in this order have a mean cosine of 0.00. The gain is under twice what the fit misses its own energies by, so it doesn't show which state is really lower.", "In a classical Monte Carlo (UppASD) the cooled state orders at 0.60 K, against 11 K in mean field. That state isn't the collinear order that was calculated. In two directions or three the order has next to no stiffness against a slow twist, since its couplings are weak there, or cancel. The Monte Carlo's figure then rests on what little holds the order together, and on the shape of the sample that was simulated, so it isn't given as a value. Whether and where the real crystal orders would also depend on quantum fluctuations and on the anisotropy, which is left out. The Curie–Weiss temperature is −13 K for these classical spins."]}, "run_times": {"this_property": ["r²SCAN+rVV10 single point, 10 runs (24 atoms, spin-polarised): from 33 s (16 k-points) to 8.2 min (18 k-points) on 16 vCPUs, summing to 27 min.", "UppASD, classical Heisenberg Monte Carlo temperature scan with the model's ground state and spin waves (2 spins and 6 couplings per cell, supercells of some thousands of spins): 40 s on 16 vCPUs (Intel Xeon).", "Together these used 7.3 vCPU-hours."]}}